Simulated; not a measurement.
{"reaction": "[Mn(C₂H₇O₇P₂)(H₂O)₄]⁺ ⇌ [Mn(C₂H₆O₇P₂)(H₂O)₄] + H⁺", "what": "Loss of a proton from Mn(II) with 1 × 1-hydroxyethane-1,1-diphosphonate, at a net charge of +1", "ligand": {"name": "1-hydroxyethane-1,1-diphosphonate", "as_a_neutral_molecule": "C₂H₈O₇P₂", "SMILES_without_its_movable_protons,_and_with_its_donors_numbered": "[O-:1]P([O-:2])(=[O:3])C(C)([O-:7])P([O-:4])([O-:5])=[O:6]"}, "about": "An equilibrium in water at 25 °C and infinite dilution, of the sort that decides what wet etches, cleans and polishes dissolve and keep in solution. A complex here has one central atom, and is given in its lowest form found, with whatever number of bound waters that has. Ions and ligands are crossed to fill series, so many of these species would really precipitate, polymerise or react further, or form too slowly to be seen, and none of that is considered.", "series": ["Loss of a proton from M(II) with 1 × 1-hydroxyethane-1,1-diphosphonate, at a net charge of +1", "Loss of a proton from Mn(II) with 1 × L, at a net charge of +1", "Loss of a proton from Mn(II) with n × 1-hydroxyethane-1,1-diphosphonate, at a net charge of +3 − 2n", "Loss of a proton from Mn(II) with 1 × 1-hydroxyethane-1,1-diphosphonate, at a net charge of q"], "method": {"solvent": "There are two models of the water, both inside a continuum. The fuller one gives each solute 12 explicit outer waters, beyond any that are bound to its centre. The other has no outer waters. The continuum has no hydrogen bonds, and hydrates small or highly charged ions too weakly, so without outer waters a reaction that neutralises charge is often too favourable by many powers of ten.", "structures": "The learned potential OrbMol-v2, with a cheap continuum and corrections from DFT, searched the number of bound waters, the donors, the protons' places, the shape and the conformation. The lowest forms were then relaxed in B3LYP-D4 by PySCF, in C-PCM water with SMD's radii, with def2-SVP on H to F, def2-TZVP on heavier atoms (less the main groups' f functions), and diffuse functions on N, chalcogens and halogens. They were ranked by their free energy in ωB97M-V, the main method, less 8 kJ/mol for each bound water, which is our estimate of its gain from outer waters. The lowest was given outer waters, as were any close second and any likely form with one or two more bound waters, which may last only among outer ones. The lowest of those was then taken, by that method and the potential's vibrations, or by DFT's own where those were in doubt. It's used in every method. The model with no outer waters uses the form from which that cluster was begun, which needn't be its own lowest. Except under its clusters, a species is described below as it is with no outer waters.", "outer_waters": "The learned potential searched about 250 arrangements of the outer waters on that form, and B3LYP-D4 relaxed the whole of the likeliest cluster in which the solute keeps its protons and ligands. Its vibrations are from one-sided differences of DFT's forces, less the potential's estimate of their anharmonic error. A solute X has the chemical potential of X(H₂O)₁₂, less that of (H₂O)₁₂ at a twelfth of the liquid's concentration. One minimum so stands for the liquid's many arrangements. Bound waters may come off as it relaxes, which leaves more than 12 outer ones, and those further ones are subtracted at water's own chemical potential. The solute's conformation isn't searched again among the waters, so it may keep an inner hydrogen bond that they would really open. A free ligand, or an ion with only water's ligands, usually has the mean of two or three independent searches. Any CCSD(T) value with outer waters is ωB97M-V's, plus what CCSD(T) changes in the reaction without them, in which each proton is for this counted as H₃O⁺ less H₂O. There is none if a species has another form among the waters.", "free_energies": "All methods share the terms for nuclear motion: a rigid rotor with B3LYP-D4's unscaled harmonic vibrations, from differences of its forces, with Grimme's free-rotor entropy for modes under about 100 cm⁻¹. Small imaginary wavenumbers, which waters' nearly free turns often give, count as real. The terms include the spin's multiplicity and the symmetry number, which for a complex and its clusters is that of its donors on the nearest ideal polyhedron, halved if it's chiral and its ligand isn't. A linear complex has the whole molecule's, if that is larger. Other forms, conformers and orbital degeneracy aren't counted. Solutes are at 1 mol/L, and water is the pure liquid.", "energies": "Final energies are single points by PySCF, in the def2-TZVPD basis with density fitting, in SMD's continuum of water at 25 °C, with SMD18's radii for Br and I and at least 2 Å for each metal. Elements past Kr have def2's scalar-relativistic core potentials, and there is no other relativity, no spin–orbit coupling and no counterpoise correction. The second continuum is C-PCM, with 1.2 times the van der Waals radii (1.32 Å for H, and at least 2.4 Å for metals) and no surface tensions. The values in a vacuum are on the same structures. There most ions with two or more negative charges don't bind their last electrons, which only the basis holds in. Open shells are unrestricted. Several fillings of the centre's open shell were tried where its levels lie close.", "water": "With outer waters, a water molecule's chemical potential is the step from (H₂O)₁₂ to (H₂O)₁₃, by the means of about 16 searches of each. Without them, it's that of one molecule in the continuum, at 55.34 mol/L.", "protons": "With outer waters, the proton's chemical potential is calculated, as the step from (H₂O)₁₂ to H⁺(H₂O)₁₂. Without them it isn't calculated: its hydration free energy is −1112.5 kJ/mol, which Tissandier and colleagues derived from measurements (as given by Kelly, Cramer and Truhlar, J. Phys. Chem. B 111, 408).", "properties": "Charges, spins and Wiberg's bond orders are of ωB97M-V's orbitals in SMD, in intrinsic atomic orbitals that are built on the free atoms' Hartree–Fock orbitals. The frontier levels are that calculation's too, where the lowest empty one is often a diffuse state, and the dipole is about the centre of mass.", "tests": "Of 464 species that were searched again with twice the starts, 13 came out over 14 kJ/mol lower with outer waters, which is 2.5 powers of ten in a constant, and 13 as much higher. The largest fall was 25 kJ/mol. Of 925 searches of outer waters on ions that had several, 1 ended over 25 kJ/mol above their middle one, or the lower of two. Such a stray is left out, but wouldn't be noticed in a complex with a ligand, which nearly always has only one. In 189 reactions with no outer waters, ωB97M-V/def2-QZVPPD was 2.9 kJ/mol from the main method on average (4.2% of their free energies' mean size). In 189 reactions with no outer waters, ωB97M-V by Psi4 was 0.9 kJ/mol from the main method on average (1.3% of their free energies' mean size).", "runs": "The runs below include those on rival forms, whose warnings needn't apply to the forms that are used."}, "doubts": ["Some of these results are doubtful; see the notes after them."], "results": [{"model": "with 12 outer waters", "equation": "[Mn(C₂H₇O₇P₂)(H₂O)₄]⁺ ⇌ [Mn(C₂H₆O₇P₂)(H₂O)₄] + H⁺", "known_error": "Against 183 pKa values of complexes and oxoacids that were measured, or follow from measured constants, ωB97M-V's values with 12 outer waters were 1.6 powers of ten off on average (26% of their mean size), with a mean error of −0.3. The other methods' average misses were: PBE0-D3(BJ) 2.2, r²SCAN-D4 2.6, CCSD(T) 2.1 (on 81). Between like-charged cases that differ only in the ion or the ligand, the 1548 changes were off by 55% of their measured mean size, and 90% of the 1221 of a power of ten or more had the right sign. Within one oxidation state, the 563 changes were off by 80% of their measured mean size, and 85% of the 362 of a power of ten or more had the right sign. The check of ωB97M-V, whose marks were 2 powers of ten, 50% and 85%, was missed. For the 50 with this case's charges, the mean error was −0.1, with a standard deviation of 2.5. For the 6 with this ion, the mean error was −0.4, with a standard deviation of 2.2. For the 4 with this ligand, the mean error was +0.4.", "scatter": "Independent searches of one solute's outer waters scatter by about 6 kJ/mol, which here is a standard deviation of about 1.4 in the value.", "pKa": {"ωB97M-V": 0.2, "PBE0-D3(BJ)": 0.4, "r²SCAN-D4": -0.4}, "agreement": "The 3 methods differ in sign, and span 0.8. They share the structures and the model of the water, whose errors aren't in that spread."}, {"model": "with no outer waters", "equation": "[Mn(C₂H₇O₇P₂)(H₂O)₄]⁺ ⇌ [Mn(C₂H₆O₇P₂)(H₂O)₄] + H⁺", "known_error": "Against 184 pKa values of complexes and oxoacids that were measured, or follow from measured constants, ωB97M-V's values with no outer waters were 3.7 powers of ten off on average (61% of their mean size), with a mean error of −1.6. The other methods' average misses were: PBE0-D3(BJ) 3.7, r²SCAN-D4 3.6, LC-ωPBE-D3(BJ) 3.8, CCSD(T) 4.3 (on 98). Between like-charged cases that differ only in the ion or the ligand, the 1583 changes were off by 91% of their measured mean size, and 87% of the 1256 of a power of ten or more had the right sign. Within one oxidation state, the 564 changes were off by 118% of their measured mean size, and 85% of the 363 of a power of ten or more had the right sign. The check of ωB97M-V, whose marks were 2 powers of ten, 50% and 85%, was missed. For the 50 with this case's charges, the mean error was −2.6, with a standard deviation of 3.1. For the 6 with this ion, the mean error was −0.8, with a standard deviation of 2.0. For the 4 with this ligand, the mean error was +0.4.", "pKa": {"ωB97M-V": -3.3, "PBE0-D3(BJ)": -0.5, "r²SCAN-D4": -2.1, "LC-ωPBE-D3(BJ)": -0.4}, "agreement": "The 4 methods agree in sign, and span 2.9, or 88% of ωB97M-V's value. They share the structures and the model of the water, whose errors aren't in that spread.", "in_another_continuum": {"ωB97M-V in C-PCM": -3.6}}], "free_energy's_parts_kJ_per_mol": {"ωB97M-V energy in a vacuum": 974.0, "ωB97M-V SMD solvation": 161.9, "the protons' cited hydration": -1112.5, "B3LYP-D4 nuclear motion, with spin and symmetry": -42.2, "total with no outer waters": -18.9, "ωB97M-V change to the model with outer waters": 19.8, "total with 12 outer waters": 0.9}, "species": [{"species": "[Mn(C₂H₇O₇P₂)(H₂O)₄]⁺", "spin": "sextet", "spins_tried": ["sextet"], "ωB97M-V_⟨S²⟩": 8.752, "coordination_number": 6, "shape": "octahedral", "opposite_each_other": ["H₂O and H₂O", "H₂O and phosphoryl O of C₂H₇O₇P₂", "H₂O and phosphoryl O of C₂H₇O₇P₂"], "bonds_to_the_centre": [{"donor": "phosphoryl O of C₂H₇O₇P₂", "B3LYP-D4_lengths_Å": [2.14, 2.198], "ωB97M-V_bond_orders": [0.19, 0.16]}, {"donor": "H₂O", "B3LYP-D4_lengths_Å": [2.223, 2.224, 2.224, 2.227], "ωB97M-V_bond_orders": [0.15, 0.15, 0.15, 0.15]}], "ωB97M-V_charges_e": {"Mn": 1.46, "C₂H₇O₇P₂": -0.72, "H₂O, on average": 0.07}, "ωB97M-V_spin_on_the_centre": 4.8, "the_ligands'_movable_protons_are_on": {"phosphoryl O": 3, "alcohol O": 1}, "most_positive_proton": {"on": "O", "ωB97M-V_charge_e": 0.45, "B3LYP-D4_bond_length_Å": 0.975}, "ωB97M-V_levels_eV": {"highest filled": -9.532, "lowest empty": 0.417}, "ωB97M-V_dipole_D": 19.23, "ωB97M-V_SMD_solvation_energy_kJ_per_mol": -375.1, "B3LYP-D4_zero_point_energy_kJ_per_mol": 563.9, "symmetry_number": 2, "searched": {"relaxations by the learned potential": 308, "constitutions ranked by DFT": 32, "forms that DFT began to relax": 9}, "other_forms": [{"form": "[Mn(C₂H₇O₇P₂)(H₂O)₅]⁺", "spin": "sextet", "shape": "octahedral", "donors": {"phosphoryl O of C₂H₇O₇P₂": 1, "H₂O": 5}, "the_ligands'_movable_protons_are_on": {"phosphoryl O": 3, "alcohol O": 1}, "free_energy_above_it_with_no_outer_waters_kJ_per_mol": {"ωB97M-V": 13.3, "PBE0-D3(BJ)": 10.4, "r²SCAN-D4": 9.4, "LC-ωPBE-D3(BJ)": 15.0}}, {"form": "[Mn(C₂H₇O₇P₂)(H₂O)₃]⁺", "spin": "sextet", "shape": "octahedral", "donors": {"phosphoryl O of C₂H₇O₇P₂": 2, "alcohol OH of C₂H₇O₇P₂": 1, "H₂O": 3}, "the_ligands'_movable_protons_are_on": {"phosphoryl O": 3, "alcohol O, bound to the centre": 1}, "free_energy_above_it_with_no_outer_waters_kJ_per_mol": {"ωB97M-V": 7.9, "PBE0-D3(BJ)": 6.7, "r²SCAN-D4": 9.7, "LC-ωPBE-D3(BJ)": 3.3}}], "B3LYP-D4_harmonic_wavenumbers_cm⁻¹": "77i 35i 39 56 59 69 90 93 97 106 113 117 144 156 158 178 185 194 210 218 232 239 248 261 268 276 287 289 294 297 315 318 321 337 347 368 394 408 435 441 470 481 484 487 505 508 535 628 738 778 792 857 887 906 939 980 1017 1057 1090 1110 1127 1160 1180 1235 1314 1386 1436 1444 1570 1572 1574 1594 3046 3110 3134 3156 3442 3732 3740 3742 3752 3754 3755 3805 3830 3831 3834", "B3LYP-D4_atoms_Å": "Mn 0.000 0.000 0.000; O 1.775 0.644 -1.008; P 2.580 -0.050 -2.080; O 3.459 -1.201 -1.684; O 3.485 1.019 -2.849; C 1.389 -0.726 -3.341; C 2.101 -1.142 -4.629; O 0.403 0.278 -3.594; P 0.589 -2.172 -2.515; O -0.217 -1.730 -1.339; O 1.756 -3.177 -2.200; O -0.250 -2.997 -3.566; H 1.369 -1.549 -5.344; H 2.864 -1.907 -4.436; H 2.584 -0.264 -5.080; O -1.107 1.219 -1.499; O -1.822 -0.753 1.028; O 1.249 -1.181 1.411; O -0.004 1.736 1.390; H 3.072 1.893 -2.966; H -0.078 0.063 -4.411; H 2.568 -2.661 -1.908; H -1.167 -2.696 -3.697; H -0.677 0.947 -2.345; H -2.048 1.008 -1.602; H -2.469 -0.095 1.332; H -2.337 -1.415 0.540; H 0.913 -1.338 2.308; H 2.165 -0.879 1.525; H -0.558 2.493 1.139; H -0.200 1.572 2.327", "forms_compared_with_outer_waters": {"about": "Each is from its own search, and as DFT left it. Their free energies are by ωB97M-V and the learned potential's vibrations, and are unsure by about 10 kJ/mol. ", "forms": [{"form": "[Mn(C₂H₇O₇P₂)(H₂O)₄]⁺", "spin": "sextet", "shape": "octahedral", "donors": {"phosphoryl O of C₂H₇O₇P₂": 2, "H₂O": 4}, "the_ligands'_movable_protons_are_on": {"phosphoryl O": 3, "alcohol O": 1}, "free_energy_kJ_per_mol": 0}, {"form": "[Mn(C₂H₇O₇P₂)(H₂O)₅]⁺", "spin": "sextet", "shape": "octahedral", "donors": {"phosphoryl O of C₂H₇O₇P₂": 1, "H₂O": 5}, "the_ligands'_movable_protons_are_on": {"phosphoryl O": 3, "alcohol O": 1}, "free_energy_kJ_per_mol": 2}]}, "its_clusters_with_outer_waters": [{"hydrogen_bonds_given_to_the_outer_waters": 9, "hydrogen_bonds_taken_from_them": 7, "ωB97M-V_charge_on_them_e": 0.38, "B3LYP-D4_bonds_to_the_centre_Å": {"phosphoryl O of C₂H₇O₇P₂": [2.164, 2.212], "H₂O": [2.201, 2.215, 2.27, 2.279]}, "ωB97M-V_chemical_potential_less_that_with_no_outer_waters_kJ_per_mol": -45.1}], "the_first_cluster's_B3LYP-D4_atoms_Å": "Mn 0.000 0.000 0.000; O 1.919 0.694 -0.720; P 2.817 0.108 -1.796; O 3.443 -1.228 -1.479; O 3.948 1.126 -2.192; C 1.772 -0.158 -3.305; C 2.627 -0.363 -4.556; O 0.919 0.985 -3.446; P 0.734 -1.638 -2.943; O -0.060 -1.424 -1.692; O 1.750 -2.847 -2.849; O -0.135 -1.981 -4.181; H 1.982 -0.575 -5.422; H 3.327 -1.199 -4.430; H 3.202 0.551 -4.757; O -0.849 1.546 -1.428; O -2.057 -0.902 0.380; O 0.820 -1.501 1.385; O -0.333 1.448 1.642; H 3.725 2.123 -2.187; H 0.532 0.990 -4.337; H 2.524 -2.569 -2.287; H -1.121 -1.617 -4.174; H -0.270 1.425 -2.217; H -1.744 1.232 -1.698; H -2.363 -0.646 1.289; H -1.899 -1.873 0.396; H 0.504 -1.406 2.325; H 1.809 -1.505 1.417; H -0.368 2.369 1.294; H 0.298 1.449 2.408; O 1.343 1.259 3.766; H 1.361 1.974 4.418; H 2.238 1.259 3.326; O -0.099 -1.110 3.903; H -0.996 -0.775 3.682; H 0.433 -0.292 4.026; O 3.526 -1.321 1.245; H 4.116 -1.997 1.610; H 3.611 -1.378 0.260; O 3.617 1.279 2.331; H 3.301 1.925 1.668; H 3.624 0.406 1.876; O -3.147 0.139 -1.886; H -4.061 0.446 -1.797; H -2.922 -0.320 -1.038; O -0.852 -3.433 0.149; H -0.641 -3.028 -0.715; H -0.181 -3.012 0.726; O 2.414 3.095 0.370; H 2.203 2.214 -0.032; H 1.535 3.510 0.475; O -0.358 3.734 0.165; H -1.042 4.417 0.220; H -0.635 3.116 -0.552; O -2.414 0.081 2.848; H -3.219 0.502 3.231; H -1.832 0.802 2.522; O -2.489 -1.102 -4.205; H -3.120 -1.824 -4.352; H -2.752 -0.688 -3.340; O 3.483 3.657 -2.051; H 3.067 3.643 -1.149; H 2.785 3.959 -2.653; O -4.709 1.140 3.954; H -4.578 1.990 4.403; H -5.394 1.321 3.290"}, {"species": "[Mn(C₂H₆O₇P₂)(H₂O)₄]", "spin": "sextet", "spins_tried": ["sextet"], "ωB97M-V_⟨S²⟩": 8.752, "coordination_number": 6, "shape": "octahedral", "opposite_each_other": ["H₂O and H₂O", "H₂O and phosphoryl O of C₂H₆O₇P₂", "H₂O and phosphoryl O of C₂H₆O₇P₂"], "bonds_to_the_centre": [{"donor": "phosphoryl O of C₂H₆O₇P₂", "B3LYP-D4_lengths_Å": [2.167, 2.181], "ωB97M-V_bond_orders": [0.18, 0.17]}, {"donor": "H₂O", "B3LYP-D4_lengths_Å": [2.22, 2.234, 2.238, 2.245], "ωB97M-V_bond_orders": [0.15, 0.14, 0.15, 0.15]}], "ωB97M-V_charges_e": {"Mn": 1.45, "C₂H₆O₇P₂": -1.62, "H₂O, on average": 0.04}, "ωB97M-V_spin_on_the_centre": 4.8, "the_ligands'_movable_protons_are_on": {"phosphoryl O": 2, "alcohol O": 1}, "most_positive_proton": {"on": "O", "ωB97M-V_charge_e": 0.434, "B3LYP-D4_bond_length_Å": 0.973}, "ωB97M-V_levels_eV": {"highest filled": -9.28, "lowest empty": 0.535}, "ωB97M-V_dipole_D": 13.99, "ωB97M-V_SMD_solvation_energy_kJ_per_mol": -213.2, "B3LYP-D4_zero_point_energy_kJ_per_mol": 536.6, "symmetry_number": 2, "searched": {"relaxations by the learned potential": 308, "constitutions ranked by DFT": 32, "forms that DFT began to relax": 9}, "other_forms": [{"form": "[Mn(C₂H₆O₇P₂)(H₂O)₅]", "spin": "sextet", "shape": "octahedral", "donors": {"phosphoryl O of C₂H₆O₇P₂": 1, "H₂O": 5}, "the_ligands'_movable_protons_are_on": {"phosphoryl O": 2, "alcohol O": 1}, "free_energy_above_it_with_no_outer_waters_kJ_per_mol": {"ωB97M-V": 22.3, "PBE0-D3(BJ)": 18.7, "r²SCAN-D4": 17.6, "LC-ωPBE-D3(BJ)": 23.8}}, {"form": "[Mn(C₂H₆O₇P₂)(H₂O)₃]", "spin": "sextet", "shape": "trigonal bipyramidal", "donors": {"phosphoryl O of C₂H₆O₇P₂": 2, "H₂O": 3}, "the_ligands'_movable_protons_are_on": {"phosphoryl O": 2, "alcohol O": 1}, "free_energy_above_it_with_no_outer_waters_kJ_per_mol": {"ωB97M-V": 12.5, "PBE0-D3(BJ)": 9.7, "r²SCAN-D4": 15.7, "LC-ωPBE-D3(BJ)": 5.1}}], "B3LYP-D4_harmonic_wavenumbers_cm⁻¹": "38 49 51 62 73 84 86 92 96 127 129 144 153 158 183 188 194 211 227 230 248 263 269 280 285 293 299 303 319 325 333 342 356 359 389 400 436 451 468 469 492 494 515 522 532 538 624 784 814 826 847 863 924 967 974 1034 1057 1081 1116 1136 1159 1163 1332 1386 1434 1449 1574 1575 1592 1596 3043 3127 3150 3262 3324 3672 3738 3750 3753 3753 3805 3805 3829 3830", "B3LYP-D4_atoms_Å": "Mn 0.000 0.000 0.000; O 1.817 -1.176 -0.264; P 1.772 -2.526 -0.943; O 3.310 -2.941 -1.135; O 1.013 -2.614 -2.242; C 0.996 -3.774 0.200; C 2.020 -4.577 0.999; O 0.216 -4.686 -0.592; P -0.180 -2.894 1.338; O -0.956 -1.873 0.522; O 0.501 -2.372 2.571; O -1.173 -4.066 1.819; H 2.649 -5.164 0.315; H 2.664 -3.913 1.590; H 1.507 -5.268 1.685; O 0.539 0.288 2.160; O 0.973 1.948 -0.434; O -0.386 -0.291 -2.185; O -1.978 1.013 0.230; H 3.453 -3.742 -1.668; H -0.017 -4.232 -1.423; H -1.599 -4.538 1.082; H 0.605 -0.651 2.484; H 1.414 0.679 2.308; H 0.847 2.671 0.202; H 0.793 2.335 -1.305; H 0.040 -1.162 -2.395; H -1.320 -0.386 -2.427; H -1.963 1.930 0.549; H -2.608 0.552 0.807", "its_clusters_with_outer_waters": [{"hydrogen_bonds_given_to_the_outer_waters": 8, "hydrogen_bonds_taken_from_them": 7, "ωB97M-V_charge_on_them_e": 0.17, "B3LYP-D4_bonds_to_the_centre_Å": {"phosphoryl O of C₂H₆O₇P₂": [2.183, 2.189], "H₂O": [2.2, 2.214, 2.246, 2.272]}, "ωB97M-V_chemical_potential_less_that_with_no_outer_waters_kJ_per_mol": -32.3}], "the_first_cluster's_B3LYP-D4_atoms_Å": "Mn 0.000 0.000 0.000; O 1.690 -1.361 -0.288; P 1.569 -2.800 -0.765; O 3.009 -3.420 -0.942; O 0.723 -2.964 -2.016; C 0.736 -3.840 0.536; C 1.677 -4.829 1.220; O -0.320 -4.570 -0.124; P -0.057 -2.718 1.787; O -0.900 -1.702 1.029; O 0.965 -2.144 2.730; O -1.010 -3.665 2.643; H 2.097 -5.523 0.479; H 2.502 -4.306 1.721; H 1.123 -5.410 1.972; O 0.929 0.521 2.007; O 1.042 1.654 -1.039; O -0.795 -0.697 -1.982; O -1.772 1.211 0.482; H 3.596 -2.885 -1.589; H -0.400 -4.207 -1.029; H -1.783 -4.058 2.149; H 0.982 -0.355 2.457; H 1.866 0.831 1.890; H 1.243 2.453 -0.495; H 0.526 1.947 -1.820; H -0.347 -1.561 -2.154; H -1.778 -0.867 -1.972; H -2.274 1.586 -0.282; H -1.527 1.954 1.074; O 1.663 3.630 0.741; H 0.895 3.557 1.357; H 1.763 4.571 0.537; O 3.673 -1.594 2.450; H 2.719 -1.830 2.499; H 3.671 -0.650 2.231; O -3.081 1.925 -1.791; H -3.621 2.721 -1.904; H -2.321 2.012 -2.414; O 4.335 -1.940 -2.618; H 4.297 -1.089 -2.126; H 3.612 -1.863 -3.288; O 3.738 0.251 -0.942; H 3.015 -0.372 -0.669; H 3.254 0.927 -1.444; O -0.451 2.840 2.302; H -0.729 3.167 3.171; H 0.014 1.984 2.462; O 2.059 -1.901 -4.202; H 1.506 -2.272 -3.473; H 1.715 -1.007 -4.345; O 3.396 1.554 1.530; H 2.965 2.401 1.283; H 3.637 1.143 0.669; O -2.857 -4.744 1.010; H -2.074 -4.883 0.433; H -3.204 -5.626 1.211; O -3.463 -0.887 -1.889; H -3.601 -1.265 -0.985; H -3.561 0.083 -1.797; O -0.715 1.737 -3.180; H -0.686 0.769 -2.987; H -0.552 1.834 -4.130; O -3.565 -1.981 0.626; H -2.608 -1.825 0.819; H -3.628 -2.955 0.659"}], "notes_on_the_results": {"doubts": ["[Mn(C₂H₇O₇P₂)(H₂O)₄]⁺: Other clusters with outer waters were dropped as DFT relaxed them (in 1 attempt, a hydroxide or hydronium ion split off), so any that lasted may be untypical."]}, "run_times": ["a search by a learned potential (OrbMol-v2, with a cheap continuum), with single points and forces by B3LYP-D4 in C-PCM water in PySCF, 2 runs (33 to 37 atoms): 2,111 to 2,250 s each on 16 vCPUs (AMD EPYC, Intel Xeon).", "relaxation of the likeliest forms by B3LYP-D4 in C-PCM water, in PySCF, 3 runs (33 to 37 atoms): 724 to 2,042 s each on 16 vCPUs (AMD EPYC).", "a search by a learned potential (OrbMol-v2, with a cheap continuum), with single points by B3LYP-D4 in C-PCM water in PySCF (3 atoms): 18 s on 8 vCPUs (AMD EPYC).", "relaxation of the likeliest forms by B3LYP-D4 in C-PCM water, in PySCF (3 atoms): 17 s on 4 vCPUs (AMD EPYC).", "vibrations by B3LYP-D4 in C-PCM water, in PySCF (3 atoms): 5 s on 4 vCPUs (AMD EPYC).", "def2-TZVPD single points in PySCF, in four functionals in SMD water, and in ωB97M-V also in C-PCM and a vacuum (3 atoms): 11 s on 4 vCPUs (AMD EPYC).", "def2-TZVPD single points in PySCF, in four functionals in SMD water, and in ωB97M-V also in C-PCM and a vacuum, 9 runs (27 to 34 atoms): 1,053 to 2,524 s each on 8 vCPUs (AMD EPYC, Intel Xeon).", "vibrations by B3LYP-D4 in C-PCM water, in PySCF, 11 runs (27 to 34 atoms): 786 to 2,230 s each on 32 vCPUs (AMD EPYC, Intel Xeon).", "a search of outer waters by a learned potential (OrbMol-v2, with a cheap continuum), 3 runs (66 to 70 atoms): 1,498 to 1,691 s each on 32 vCPUs (AMD EPYC).", "relaxation with outer waters by B3LYP-D4 in C-PCM water, in PySCF, 3 runs (66 to 70 atoms): 1,795 to 2,437 s each on 32 vCPUs (AMD EPYC, Intel Xeon).", "def2-TZVPD single points in PySCF, in three functionals in SMD water, 3 runs (66 to 70 atoms): 1,467 to 1,711 s each on 60 vCPUs (Intel Xeon).", "vibrations with outer waters by B3LYP-D4 in C-PCM water, in PySCF, 15 runs (66 to 67 atoms): 2,225 to 5,999 s each on 32 vCPUs (AMD EPYC, Intel Xeon)."]}